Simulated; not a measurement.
{"formula": "Mg2SnSiP4", "space_group": "I-4", "property": "core-level binding energy in X-ray photoemission", "of": {"line": "P 2p3/2"}, "method": {"name": "HSE06 without the valence electrons' spin–orbit coupling, with a core electron taken out of one atom in a supercell of 64 atoms, and the valence electrons relaxed (ΔSCF)", "program": "dft", "known_error": "In our tests without moments, this calculation in HSE06 missed 25 measured lines of B to Ti by 0.45 eV on average, mostly on the low side."}, "notes": ["The hole leaves the supercell charged. The DFT code adds 0.23 eV for its periodic images, with the electrons' permittivity of 7.8 to 8.3 that it gives in r²SCAN.", "Counted from the valence band's top, an energy tells as much of that top as of the atom's charge, and a spectrum that is counted from the Fermi level would lie higher.", "The energies are the calculation's own, with no measured line to set their scale. In the supercell, the DFT code's search for a lower state of the electrons was off. Satellites, vibrations and surfaces are left out.", "The remaining notes are on the crystal's structure and ground state.", "The gap in r²SCAN is typically 20 to 30% too narrow, by our tests."], "values": {"binding_energy_from_the_valence_band_top_eV": 127.36, "counted_from": "the valence band's top"}, "structure": {"cell": {"a": 5.8, "c": 10.888}, "sites": [["Mg", "2a", 0, 0, 0], ["Mg", "2c", 0, 0.5, 0.25], ["Sn", "2b", 0, 0, 0.5], ["Si", "2d", 0, 0.5, 0.75], ["P", "8g", 0.2287, 0.273, 0.8661]], "relaxed_in": "r²SCAN", "starting_structure": "a calculated one from the Open Quantum Materials Database"}, "ground_state": {"method": "r²SCAN", "program": "dft", "energy_above_hull_meV_per_atom": 4, "magnetic_order": "none"}, "notes_on_the_results": {"notes": ["The same calculation in plain r²SCAN gives 129.43 eV. Part of that difference is the core's own, and alike in all of the element's crystals."]}, "run_times": {"this_property": ["HSE06 single point (8 atoms, 72 k-points): 18 s on 16 vCPUs (AMD EPYC).", "r²SCAN DFPT permittivity and Born charges with their ground state (8 atoms, 5×5×5 k-mesh, further k-points of its own for the field's response): 14 s on 16 vCPUs (AMD EPYC).", "pydefect, image-charge correction: 2 s on 4 vCPUs (AMD EPYC).", "HSE06 ΔSCF core-level binding energy from a ground state and a spin-polarised core-hole run (64 atoms, 9 k-points): 44 min on 32 vCPUs (Intel Xeon).", "r²SCAN single point (8 atoms, 72 k-points): 7 s on 4 vCPUs (AMD EPYC).", "r²SCAN ΔSCF core-level binding energy from a ground state and a spin-polarised core-hole run (64 atoms, 9 k-points): 2.1 min on 16 vCPUs (AMD EPYC).", "Together these used 24 vCPU-hours."]}}